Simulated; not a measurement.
{"formula": "Ba2SmInTe5", "space_group": "Cmc2_1", "property": "relaxed structure and formation energy", "method": {"name": "r²SCAN+rVV10", "program": "our DFT code", "known_error": "On compounds with a large volume per atom in our tests, it missed measured formation enthalpies by 0.06 eV per atom and volumes by 1.7% on average. Its competing phases and elements may have used one too. Put on one zero, their energies agreed within 0.13 meV per atom in nine of ten, but about one magnetic run in fifty ended in another state."}, "notes": ["A learned potential took the relaxation's first steps, and DFT finished it. No distortion of lower symmetry was looked for, except any that an order of spins or orbitals brings, so the crystal may be unstable against one.", "The values with spin–orbit coupling rest on a further run, with no atom moved. All the others leave it out. In our tests on six compounds, our DFT code and VASP differed by 0.01 eV per atom on average in the coupling's effect on the formation energy.", "The hull is built from a list of measured and predicted phases of these elements, in the same method. Most of those were relaxed by a learned potential and then loosely by DFT, which in a few left the potential's cell as it was.", "A label such as Ba1 counts that element's sites, in the structure's order.", "The formation energy is relative to bcc Ba, rhombohedral Sm, fcc In and trigonal Te.", "Our list of phases has no other structure of this formula, so none was compared.", "Sm is calculated as trivalent, with its 4f electrons held in the core, so their moment and levels are left out. Its PAW file is pslibrary's, regenerated with an added f projector that was set by agreement with VASP.", "Holding 4f in the core leaves false steps in formation energy from one lanthanide to the next. The energy above the hull mostly cancels these steps. A frozen 4f shell overstates the lanthanides' contraction. In our r²SCAN tests against measured cells, insulators' volumes were typically 2% too large with Pr or Nd and 1 to 2% too small with Dy to Tm, against 0.5% too large with Y, La or Lu. Sm's empty 4f level may really lie below the conduction band, and narrow the gap.", "Without spin–orbit coupling, a narrow gap in r²SCAN+rVV10 of a compound of Sb, Te, Hg or Tl can be too wide as well as too narrow.", "With spin–orbit coupling a gap in r²SCAN+rVV10 is usually too narrow, so it needn't be nearer the real one than the gap without.", "Its values with spin–orbit coupling are our DFT code's without it, plus the changes that VASP finds in r²SCAN, since our DFT code can't add it with our PAW files that hold 4f electrons in the core."], "values": {"formation_energy_eV_per_atom": -1.578, "energy_above_hull_meV_per_atom": 0, "band_gap_eV": 1.01, "gap_is_direct": true, "least_direct_gap_eV": 1.01, "density_g_per_cm3": 5.94, "volume_Å3_per_atom": 36.6, "magnetic_order_without_4f_moments": "none", "formation_energy_with_spin_orbit_eV_per_atom": -1.565, "band_gap_with_spin_orbit_eV": 0.79, "least_direct_gap_with_spin_orbit_eV": 0.79, "dimensions_of_bonding": 3, "is_polar": true, "nearest_neighbours_Å": {"In–Te": 2.74, "Sm–Te": 3.03, "Ba–Te": 3.47}, "neighbours": {"Ba1 and Ba2": "8 Te at 3.47 to 4.12 Å [more Te from 4.89 Å]", "Sm": "6 Te at 3.03 to 3.32 Å [SmTe₆ octahedron, angles 84 to 95°]", "In": "4 Te (1 at 2.74, 2 at 2.83 and 1 at 2.89 Å) [InTe₄, with angles of 96, 105, 108 and 120°]", "Te1": "2 In at 2.83 Å (108° apart), 1 Sm at 3.32 Å and 2 Ba at 3.85 and 4.12 Å", "Te2": "2 Sm at 3.09 Å (95° apart) and 3 Ba (2 at 3.53 and 1 at 3.54 Å)", "Te3": "1 In at 2.89 Å, 2 Sm at 3.21 Å and 3 Ba (2 at 3.71 and 1 at 3.74 Å)", "Te4": "1 Sm at 3.03 Å and 4 Ba (2 at 3.47 and 2 at 3.49 Å)", "Te5": "1 In at 2.74 Å and 4 Ba (2 at 3.51 and 2 at 3.56 Å)"}, "lowest_mixture_of_other_formulas": [{"formula": "BaIn2Te4", "space_group": "Cccm", "share_of_atoms": 0.389, "formation_energy_eV_per_atom": -0.959, "structure_is_from": "the Materials Project"}, {"formula": "BaSm2Te4", "space_group": "Pnma", "share_of_atoms": 0.389, "formation_energy_eV_per_atom": -1.852, "structure_is_from": "the Materials Project"}, {"formula": "BaTe", "space_group": "Fm-3m", "share_of_atoms": 0.222, "formation_energy_eV_per_atom": -2.114, "structure_is_from": "the Materials Project"}], "energy_above_that_mixture_meV_per_atom": -15}, "measured": ["Measured at 153 K: a = 4.535 Å, b = 20.151 Å and c = 14.086 Å (Yin et al., Inorganic Chemistry, 2012; COD 4330902). The relaxed volume is 2.4% larger. In the measured cell, the relaxed fractional coordinates put every atom within 0.01 Å of its measured place.", "Measured: volume 35.76 Å³/atom (153 K, diffraction)."], "structure": {"cell": {"a": 4.571, "b": 20.313, "c": 14.19}, "sites": [["Ba", "4a", 0, 0.1186, 0], ["Ba", "4a", 0, 0.1292, 0.3657], ["Sm", "4a", 0, 0.2091, 0.6646], ["In", "4a", 0, 0.4437, 0.2482], ["Te", "4a", 0, 0.0474, 0.6315], ["Te", "4a", 0, 0.2923, 0.018], ["Te", "4a", 0, 0.3107, 0.3204], ["Te", "4a", 0, 0.358, 0.6808], ["Te", "4a", 0, 0.4959, 0.9205]], "relaxed_in": "r²SCAN+rVV10", "before_relaxation": {"source": "a measured one from the Crystallography Open Database", "space_group": "Cmc2_1", "cell": {"a": 4.535, "b": 20.151, "c": 14.086}, "sites": [["Ba", "4a", 0, 0.1184, 0], ["Ba", "4a", 0, 0.1293, 0.3657], ["Sm", "4a", 0, 0.2089, 0.6646], ["In", "4a", 0, 0.444, 0.2475], ["Te", "4a", 0, 0.0476, 0.631], ["Te", "4a", 0, 0.2924, 0.0178], ["Te", "4a", 0, 0.3107, 0.3205], ["Te", "4a", 0, 0.3584, 0.6809], ["Te", "4a", 0, 0.496, 0.9199]]}}, "notes_on_the_results": {"notes": ["Through its 8 Te, Ba1 shares faces with 3 Ba, edges with 3 Ba, 3 Sm and 2 In, and corners with 4 Ba, 3 Sm and 2 In. Through its 8 Te, Ba2 shares faces with 3 Ba and 1 Sm, edges with 3 Ba and 2 Sm, and corners with 4 Ba, 2 Sm and 5 In. Through its 6 Te, Sm shares a face with 1 Ba, edges with 5 Ba, 2 Sm and 2 In, and corners with 5 Ba. Through its 4 Te, In shares edges with 2 Ba and 2 Sm, and corners with 7 Ba and 2 In (In–Te–In 108°).", "The relaxed crystal is itself among the listed phases, and the Materials Project or the COD lists a sample in its space group.", "No moments survive from a start with parallel spins.", "The band gap is direct, at Γ.", "In VASP's r²SCAN, the gap with spin–orbit coupling is 0.79 eV, against 1.01 eV without it. Its band edges weren't searched for again with spin–orbit coupling, so its gap with that may be too wide."]}, "run_times": {"relaxation_and_ground_state": ["The learned potential PET-OMat, first guess at the structure, which DFT may not use (18 atoms): 9 s on 4 vCPUs (AMD EPYC).", "Our DFT code, r²SCAN+rVV10 single point (18 atoms, 20 k-points, spin-polarised): 49 s on 4 vCPUs (AMD EPYC).", "Our DFT code, r²SCAN+rVV10 relaxation, 2 runs (18 atoms): 39 s (20 k-points, 8 steps) and 61 s (81 k-points, 4 steps) on 16 vCPUs.", "Our DFT code, r²SCAN+rVV10 single point with band energies (18 atoms, 20 k-points, bands at 26 k-points): 25 s on 16 vCPUs (Intel Xeon).", "Our DFT code, r²SCAN+rVV10 single point with band energies (18 atoms, 20 k-points, bands at 4 k-points): 38 s on 4 vCPUs (AMD EPYC)."]}}